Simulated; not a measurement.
{"formula": "CaGd4O7", "space_group": "P-1", "property": "vacancy", "of": {"defect": "Ca vacancy", "site": ["Ca", "2i", 0.1108, 0.3251, 0.0625], "charge": 0}, "method": {"name": "r²SCAN supercell, relaxed in a fixed cell", "program": "dft", "known_error": "In 25 pure metals the vacancy's energy was 0.3 eV from the measured one on average and up to 1.1 eV off, and five vacancies other than O's in compounds with a gap were 0.2 to 1.1 eV too low; no alloy or metallic compound was checked, and of magnetic compounds only two oxides, whose O vacancies were 0.3 and 0.9 eV too high."}, "notes": ["It is in a ferrimagnetic supercell of 96 atoms that repeats every 11.6 Å.", "In the compound the chemical potential of Ca is at most its element's, and wherever it is lower, the vacancy costs less by as much.", "Only the neutral defect was calculated, though in a crystal with a gap a charged one may cost less.", "An element's sites are numbered in the order in which the structure lists them.", "The remaining notes are on the crystal's structure and ground state.", "The gap in r²SCAN is typically 20 to 30% too narrow, by our tests.", "r²SCAN can choose the wrong magnetic order, or give one to a crystal that really has none."], "caution": "The crystal's structure or ground state is in some doubt; see the notes after the results.", "values": {"formation_energy_with_its_atom_put_in_its_element_eV": 9.22, "the_same_with_no_atom_moved_eV": 10.64, "element_as": "fcc Ca (space group Fm-3m)", "change_of_net_moment_muB": 0.0}, "structure": {"cell": {"a": 7.196, "b": 9.155, "c": 11.588, "alpha": 72.28, "beta": 80.93, "gamma": 89.94}, "sites": [["Ca", "2i", 0.1108, 0.3251, 0.0625], ["Ca", "2i", 0.2894, 0.068, 0.3404], ["Gd", "2i", 0.0195, 0.7168, 0.4281], ["Gd", "2i", 0.0924, 0.8681, 0.1245], ["Gd", "2i", 0.1875, 0.504, 0.7394], ["Gd", "2i", 0.2109, 0.9357, 0.6552], ["Gd", "2i", 0.3086, 0.4917, 0.2628], ["Gd", "2i", 0.3905, 0.6738, 0.9382], ["Gd", "2i", 0.4055, 0.1326, 0.8735], ["Gd", "2i", 0.4835, 0.2844, 0.571], ["O", "2i", 0.0268, 0.4744, 0.3858], ["O", "2i", 0.0496, 0.9735, 0.2837], ["O", "2i", 0.1075, 0.5863, 0.101], ["O", "2i", 0.1271, 0.1164, 0.9984], ["O", "2i", 0.1771, 0.7107, 0.8104], ["O", "2i", 0.194, 0.2641, 0.73], ["O", "2i", 0.2474, 0.8178, 0.5074], ["O", "2i", 0.2509, 0.1795, 0.4972], ["O", "2i", 0.3088, 0.7356, 0.2727], ["O", "2i", 0.3344, 0.2919, 0.1873], ["O", "2i", 0.3775, 0.8814, 0.9992], ["O", "2i", 0.4061, 0.4203, 0.9021], ["O", "2i", 0.4408, 0.0237, 0.7175], ["O", "2i", 0.4689, 0.5253, 0.6148]], "relaxed_in": "r²SCAN", "starting_structure": "a calculated one from the Materials Project"}, "ground_state": {"method": "r²SCAN", "program": "dft", "energy_above_hull_meV_per_atom": 38, "magnetic_order": "ferrimagnetic", "kind_of_order_is_decided_in_this_method": false}, "notes_on_the_results": {"notes": ["Of the sites that DFT relaxed, the cheapest is Ca1.", "Relaxing moves the nearest atoms: 6 O by between 0.38 Å inwards and 0.34 Å outwards. That counts only the distance from the site, and the whole move is up to 2.20 Å. The distances that shorten by 0.4 Å or more, to under 3.6 Å, are 1 Gd–O from 3.86 to 2.41 Å, 1 Gd–O from 4.25 to 2.80 Å, 1 O–O from 3.21 to 1.48 Å, 1 Gd–O from 5.31 to 3.57 Å, 1 Ca–O from 5.27 to 3.36 Å, 1 O–O from 3.13 to 2.71 Å and 5 more, which may include new bonds.", "The crystal's gap in r²SCAN is 4.09 eV, and the vacancy leaves no level deep in it, and no free electrons or holes. Its empty levels lie down to about 0.3 eV under the conduction band, and its filled levels lie up to about 0.2 eV above the valence band.", "A learned potential (PET-OMat) gave DFT its first guesses, and found no other low minimum by pushing the atoms around this vacancy. 12 further starting structures for DFT, on three of the sites, had a new bond between two of the vacancy's anions. One of those gave the lowest form. Such a starting structure might lower another site too. Also relaxed: Ca2 from its first guess, at the same energy (its largest move is O's 0.51 Å and its shortest new contact is Gd–O at 2.54 Å); another Ca2 from its first guess, 0.01 eV higher (its largest move is O's 0.52 Å and its shortest new contact is Gd–O at 2.53 Å); another Ca2 from a starting structure with bonded anions, 0.04 eV higher (its largest move is O's 1.53 Å, its shortest new contact is O–O at 1.48 Å and its highest filled level lies about 0.4 eV above the valence band); Ca2 from a starting structure with bonded anions, 0.04 eV higher; Ca1 from the undistorted crystal, 0.22 eV higher; another Ca1 from the undistorted crystal, 0.23 eV higher; Ca1 from its first guess, 0.29 eV higher; another Ca1 from its first guess, 0.29 eV higher; another Ca2 from a starting structure with bonded anions, 0.41 eV higher; Ca2 from a starting structure with bonded anions, 0.42 eV higher; Ca1 from a starting structure with bonded anions, 0.55 eV higher; Ca1 from a starting structure with bonded anions, 0.77 eV higher; and 3 more.", "The remaining notes are on the crystal's structure and ground state.", "The magnetic order is undecided, since the lowest states are too close to rank with confidence."]}, "run_times": {"this_property": ["The learned potential PET-OMat, relaxations of a supercell with a vacancy (95 atoms, 4 defect positions): 3.0 min on 16 vCPUs (AMD EPYC).", "r²SCAN relaxation in a fixed cell, 23 runs (8 k-points, spin-polarised): from 2.9 min (96 atoms, 5 steps) to 8.5 min (95 atoms, 15 steps) on 16 vCPUs (AMD EPYC), summing to 2.1 h.", "r²SCAN single point, 16 runs (spin-polarised): from 46 s (48 atoms, 16 k-points) to 3.1 min (95 atoms, 8 k-points) on 16 vCPUs (AMD EPYC), summing to 35 min.", "Together these used 44 vCPU-hours.", "Its runs, timed or not, include those on the perfect crystal, but not any shared ones behind its element's energy."]}}